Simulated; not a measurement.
{"formula": "MnSiB", "space_group": "P2_1/m", "property": "magnetocrystalline anisotropy and orbital moments", "method": {"name": "r²SCAN with spin–orbit coupling, in the projected form, by second variation, summed by tetrahedra", "program": "dft", "known_error": "On 20 ferromagnetic metals in our tests, given their measured structures and orders, it had the measured easy direction for 16 and the anisotropy constant within a factor of two for 10, but another order can reverse its sign. r²SCAN has no unique form for spins that can tilt. On 60 random magnets with small cells, in the DFT code but with smearing, older PAW data and coarser k-meshes, the spin–orbit part in its multicollinear form, which we trust less, differed from the projected form's by a median of 21%, and had the other sign for 6. In the projected form, second variation came within 10% of self-consistent runs for 56 of the 58 of those that had both."}, "notes": ["In the calculated order, spins are opposed in all of the Mn–Mn pairs at 2.58 Å and in none at 2.86 Å. The real crystal's pattern can be another.", "The anisotropy is for 0 K, and includes the dipolar energy. We haven't tested the orbital moments against measurements."], "caution": "The crystal's structure or ground state is in some doubt; see the notes after the results.", "structure": {"cell": {"a": 4.028, "b": 2.861, "c": 5.205, "beta": 100.77}, "sites": [["Mn", "2e", 0.1711, 0.25, 0.1847], ["Si", "2e", 0.7382, 0.25, 0.4508], ["B", "2e", 0.6345, 0.25, 0.0437]], "relaxed_in": "r²SCAN", "starting_structure": "a calculated one from the Alexandria database"}, "values": {"anisotropy_constant_MJ_per_m3": 0.061, "anisotropy_energy_meV_per_magnetic_atom": 0.011, "easy_axis": "[0.49 0 1]", "hard_axis": "[1 0 −0.16]", "direction_is_clear_of_the_k_point_error": false, "orbital_moments_μB": {"spins along [0.49 0 1]": {"Mn": 0.003}, "spins along b": {"Mn": 0.005}}}, "ground_state": {"method": "r²SCAN", "program": "dft", "energy_above_hull_meV_per_atom": 93, "magnetic_order": "antiferromagnetic", "kind_of_order_is_decided_in_this_method": false}, "notes_on_the_results": {"notes": ["Spin–orbit coupling is added to the collinear state by second variation. In r²SCAN the spin moments within atomic spheres are Mn ±0.63 μB.", "The easiest direction comes out as [0.49 0 1]. Spins along b cost 0.0113 meV per magnetic atom more, and along [1 0 −0.16], the hardest, 0.0208. The barrier between the first two is K = 0.061 MJ/m³, to within about 0.046 from the k-points and how they are summed. K is too near its error, so which direction is easier isn't settled.", "In meV per magnetic atom, the energy along b less that along [0.49 0 1] is made of +0.0161 from spin–orbit coupling in second variation with smearing, −0.0005 from removing the smearing and −0.0043 from the dipolar fields between the atoms (without a sample's shape). Half the change in each element's spin–orbit energy is Mn +0.0166, Si −0.0002, B +0.0000. That splits what two elements cause together equally between them, and would add up to the first part if second order were exact.", "Orbital moments are means over a site's atoms, projected on orthogonalised (Löwdin) atomic orbitals, in second variation, and positive where parallel to the atom's spin.", "The dipolar part is summed over the spin density of the run without spin–orbit coupling. It leaves out each atom's field on itself, taking an atom to be all the points that lie nearest to it. With touching spheres as the atoms, it would be −0.0042 meV per magnetic atom, in place of −0.0043.", "In its projected form, r²SCAN sees the spin density only along the direction that is being tested, so a tilt of the spins away from that direction has no exchange field.", "The finest k-mesh has 5,120 points. The directions' energies are summed on it by tetrahedra, which have no smearing but converge more slowly with the k-mesh. The density, the spin and orbital moments and the elements' shares have a Gaussian smearing of 0.1 eV. The PAW data and the cutoff, of 528 eV, are the defaults of the DFT code.", "The remaining notes are on the crystal's structure and ground state.", "The magnetic order is undecided, since the lowest states are too close to rank with confidence. DFT often gives a metal weak moments that the real one lacks, so this one's may not be real."]}, "run_times": {"this_property": ["r²SCAN single point (6 atoms, 640 k-points, spin-polarised): 24 s on 4 vCPUs (Intel Xeon).", "NumPy and SciPy, dipolar sum over the spin density: 3 s on 4 vCPUs (Intel Xeon).", "r²SCAN single point with force-theorem magnetic anisotropy, continued from the converged state (6 atoms, 640 k-points, 5,120-point k-mesh for the non-self-consistent bands, spin-polarised): 3.7 min on 4 vCPUs (Intel Xeon).", "Together these used 17 vCPU-minutes."]}}